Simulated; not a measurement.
{"material": "amorphous SiO₂/largely crystalline HfO₂ with an oxide layer of 50% Nd and 50% P", "family": "dipole layers between amorphous silica and largely crystalline hafnia", "design": {"dopant": "Nd", "codopant": "P", "share": 50}, "added_cations_1e14_per_cm2": {"Nd": 3.63, "P": 3.63}, "method": "Learned potentials made this structure. NEP89 quenched the two films, and PET-MAD relaxed them, and then, with every mass set to 25 u, melted the middle of the stack at 5000 K, held it at 3200 K for 4.5 ps, cooled it to 1400 K in 9 ps and then to 100 K, and relaxed it. r²SCAN in our DFT code at 500 eV (PAW, Γ point, dipole correction) then relaxed it for up to 12 steps, towards 0.12 eV/Å. Atoms tagged 0 stayed where the potentials put them, and those tagged 2 moved as one body. The undoped stacks' and crystalline oxides' values were calculated beforehand in our DFT code, with the same PAW files. A threshold shift is the vacuum step of a blank, which is the same stack with a layer of HfO₂, less this stack's. The learned potential is poor for open 4f shells, so it melted La in place of Nd, and only the DFT relaxation tells the two apart. There Nd is trivalent, with its 4f electrons held in the core, so their levels are left out of the gap. In trials with P alone, no chain of bonds joined the silica to the hafnia in 3 of 16 cells. The shift of such a cell is that of two separate faces with the oxide between them, and not of a bonded gate stack.", "check_against_measurements": "This method missed its check: for six elements, differences between mean shifts were 0.32 V off, where 0.25 was allowed and predicting no change gives 0.44. That supports a large change's direction, and not its size. The other quantities are unchecked. No measured shift was compared for Nd. No measured shift was compared for P.", "limits": "There is no silicon channel, gate metal or fixed charge, and the layer was put at the interface by hand. The potentials have no explicit long-range electrostatics. PET-MAD's energies favour large dipoles more than r²SCAN's do, so it probably exaggerates differences between layers. The slab's free faces can set its gap. The melt's height is fixed by an assumed volume for each oxide, which the added thickness mostly repeats.", "note": "This is one small glass. Its step scatters from glass to glass by 0.6 to 1.2 V, depending on the layer, so only the mean of many is a prediction. A state's shares are as our DFT code divides it among the atoms, and another division would give other shares.", "caution": "Some of these results are doubtful; see the notes after them.", "zero_of_the_shifts": "The blank only adds HfO₂ to HfO₂, which should shift nothing, yet its vacuum step lies 0.26 ± 0.05 V from that of the stack with no layer, for an unknown cause. So the zero of these shifts is unsure by about that much, and those from the blank were mostly more negative than the measured ones.", "threshold_shift_of_all_cells_V": {"mean": -0.519, "standard_error": 0.081, "cells": 128, "mean_from_the_stack_with_no_layer": -0.254}, "r2SCAN": {"vacuum_step_hafnia_less_silica_eV": -1.702, "slab_gap_eV": 3.809, "highest_filled_state_shares": {"Si": 0.03, "O": 0.96, "Hf": 0.0, "Nd": 0.01, "P": 0.0}, "lowest_empty_state_shares": {"Si": 0.0, "O": 0.39, "Hf": 0.6, "Nd": 0.01, "P": 0.0}, "threshold_shift_V": 0.462, "largest_force_left_eV_per_angstrom": 0.093, "dopants": {"Nd": {"effective_coordination_number": 5.84, "oxygen_bond_angstrom": 2.395, "share_of_its_oxygens_on_Si": 0.27, "share_of_its_oxygens_on_Hf": 0.59}, "P": {"effective_coordination_number": 3.94, "oxygen_bond_angstrom": 1.538, "share_of_its_oxygens_on_Si": 0.0, "share_of_its_oxygens_on_Hf": 0.75}}, "Si_O_Si_bridges": 45, "oxygens_on_one_Si": 6, "O_O_bonds": 0}, "structure_from_the_learned_potentials": {"cell_angstrom": [10.5, 10.5, 30.0], "elements": "Si Si O O O O Si Si O Si Si Si O O Si O O O O O Si Si Si O Si Si O O Si Si O Si O O O O O Si Si O O O O O O O O O O O Si O Si O O O Si O O O Si O O O O O O O O Si Si O O O O O Hf Hf Hf O O O Hf O O O O O Hf O Hf O Hf O O O O Hf O O Hf O Hf Hf Hf O O Hf Hf O Hf O O O O O Hf O O O O O Hf Hf Hf O Hf O Hf O O O O O O Hf O O O O O Hf O Hf O O Nd O Nd P P O O O O P O O O P O Nd O Nd O O O O", "tags": "111011101000100000101010100111110001000011100110010010100101111001100101112111111212122221212121122212221112112222121112212121122211112222221121111111111111111111111111", "positions_angstrom": [[3.189, 1.67, 13.446], [8.197, 0.97, 9.253], [1.896, 5.702, 9.65], [2.651, 1.291, 7.271], [2.453, 1.662, 12.049], [8.328, 9.606, 12.243], [4.266, 9.416, 12.64], [8.625, 1.405, 6.162], [7.07, 7.081, 12.56], [2.862, 2.906, 7.202], [1.826, 6.92, 8.554], [10.411, 3.842, 6.112], [2.787, 5.446, 13.661], [6.499, 3.457, 7.435], [7.624, 4.631, 7.479], [4.256, 3.054, 6.28], [7.015, 5.874, 6.655], [8.949, 10.359, 5.739], [5.773, 9.29, 12.089], [7.37, 8.236, 5.613], [9.718, 10.214, 11.56], [3.783, 0.12, 7.309], [2.442, 4.195, 9.994], [3.461, 9.398, 6.278], [7.177, 8.528, 11.817], [7.291, 8.768, 8.82], [8.755, 1.414, 7.805], [7.958, 4.822, 13.487], [9.474, 4.698, 12.81], [7.879, 3.966, 10.361], [5.327, 10.396, 18.472], [3.836, 4.534, 12.865], [2.096, 7.242, 5.408], [6.136, 8.044, 7.93], [7.091, 1.838, 5.676], [4.037, 3.047, 13.515], [9.135, 4.276, 7.025], [0.604, 6.722, 5.896], [6.324, 7.329, 6.466], [3.176, 3.6, 8.66], [8.14, 0.531, 16.598], [10.383, 1.228, 11.853], [7.741, 2.36, 10.004], [7.843, 4.937, 9.043], [9.776, 2.42, 5.53], [7.4, 8.084, 10.264], [1.725, 8.322, 9.406], [1.421, 3.504, 6.695], [3.222, 7.095, 7.731], [9.199, 4.146, 11.28], [3.409, 7.758, 6.253], [8.639, 8.682, 7.861], [6.754, 5.481, 12.618], [4.869, 7.239, 5.744], [3.26, 9.353, 11.329], [10.0, 7.893, 5.631], [8.78, 8.806, 6.212], [1.635, 0.473, 9.947], [7.026, 10.352, 9.068], [6.657, 4.6, 11.247], [1.223, 1.629, 11.024], [5.25, 5.328, 13.233], [1.255, 3.121, 10.353], [5.224, 0.85, 7.084], [3.758, 9.966, 8.77], [10.211, 6.101, 12.752], [3.446, 4.391, 11.275], [0.204, 5.249, 5.275], [0.657, 6.54, 7.513], [2.581, 9.655, 9.868], [5.748, 2.313, 6.563], [9.302, 0.066, 10.013], [3.608, 5.935, 20.672], [9.038, 6.289, 20.518], [7.935, 2.49, 24.719], [3.662, 9.686, 20.634], [4.438, 7.735, 20.786], [7.536, 7.558, 19.864], [0.059, 7.701, 20.487], [3.783, 8.252, 13.626], [9.257, 3.163, 16.348], [2.685, 5.995, 24.713], [2.051, 0.538, 20.08], [10.377, 2.493, 24.662], [3.677, 1.876, 20.251], [7.937, 5.989, 24.714], [2.678, 9.494, 24.717], [10.33, 7.746, 22.706], [9.082, 7.742, 24.292], [0.309, 7.899, 18.537], [6.495, 9.49, 23.192], [1.448, 2.769, 21.048], [9.082, 0.739, 24.294], [6.292, 6.396, 21.003], [7.608, 4.237, 22.903], [1.532, 3.425, 16.607], [6.258, 9.313, 21.03], [3.829, 0.741, 24.292], [5.081, 0.74, 22.708], [7.61, 0.738, 22.906], [0.297, 2.49, 15.152], [5.081, 7.739, 22.705], [3.829, 7.743, 24.289], [3.831, 4.242, 24.294], [9.101, 0.651, 20.823], [1.054, 9.499, 21.061], [0.991, 5.874, 21.073], [1.245, 5.995, 23.186], [5.317, 0.606, 20.483], [7.544, 6.003, 18.512], [6.495, 5.989, 23.191], [7.609, 7.741, 22.904], [5.081, 4.24, 22.709], [10.332, 0.741, 22.706], [8.92, 9.006, 20.504], [10.378, 5.994, 24.659], [9.052, 1.82, 18.006], [0.24, 5.42, 17.404], [6.207, 2.313, 21.129], [2.359, 7.745, 22.898], [2.36, 0.744, 22.901], [10.358, 3.647, 13.677], [6.494, 2.487, 23.192], [8.582, 4.955, 17.172], [1.242, 9.494, 23.187], [9.073, 2.697, 21.173], [3.256, 4.004, 20.384], [10.373, 9.494, 24.662], [1.246, 2.493, 23.189], [2.684, 2.494, 24.718], [9.285, 3.784, 18.875], [5.143, 7.859, 18.902], [7.791, 1.073, 19.394], [7.227, 8.749, 18.1], [5.12, 9.49, 24.66], [9.082, 4.238, 24.29], [5.126, 2.49, 24.666], [5.128, 5.994, 24.665], [7.93, 9.49, 24.725], [2.36, 4.243, 22.903], [8.971, 6.472, 16.037], [10.436, 4.101, 20.584], [10.332, 4.239, 22.704], [0.047, 7.513, 16.602], [2.715, 5.597, 17.222], [9.681, 9.166, 15.75], [3.902, 6.659, 15.448], [10.45, 1.06, 19.434], [1.412, 7.462, 12.922], [5.734, 8.977, 17.956], [9.415, 0.148, 15.836], [4.808, 4.071, 18.943], [2.381, 0.199, 18.245], [5.044, 8.841, 16.596], [2.18, 1.569, 14.72], [5.389, 3.771, 17.476], [5.341, 4.965, 16.551], [0.352, 9.154, 11.883], [1.593, 7.508, 15.392], [1.585, 4.658, 17.498], [4.678, 2.534, 16.956], [7.143, 4.182, 20.179], [9.605, 0.881, 14.504], [3.647, 0.54, 16.553], [1.716, 4.156, 19.001], [6.914, 3.463, 17.744], [0.02, 0.876, 16.732], [4.146, 0.342, 13.499]]}, "structure_after_r2SCAN": {"cell_angstrom": [10.5, 10.5, 30.0], "elements": "Si Si O O O O Si Si O Si Si Si O O Si O O O O O Si Si Si O Si Si O O Si Si O Si O O O O O Si Si O O O O O O O O O O O Si O Si O O O Si O O O Si O O O O O O O O Si Si O O O O O Hf Hf Hf O O O Hf O O O O O Hf O Hf O Hf O O O O Hf O O Hf O Hf Hf Hf O O Hf Hf O Hf O O O O O Hf O O O O O Hf Hf Hf O Hf O Hf O O O O O O Hf O O O O O Hf O Hf O O Nd O Nd P P O O O O P O O O P O Nd O Nd O O O O", "tags": "111011101000100000101010100111110001000011100110010010100101111001100101112111111212122221212121122212221112112222121112212121122211112222221121111111111111111111111111", "positions_angstrom": [[3.236, 1.615, 13.326], [8.189, 0.977, 9.254], [1.911, 5.711, 9.66], [2.651, 1.291, 7.271], [2.558, 1.607, 11.903], [8.339, 9.584, 12.214], [4.274, 9.348, 12.581], [8.625, 1.405, 6.162], [7.118, 7.045, 12.543], [2.862, 2.906, 7.202], [1.826, 6.92, 8.554], [10.411, 3.842, 6.112], [2.784, 5.396, 13.524], [6.499, 3.457, 7.435], [7.624, 4.631, 7.479], [4.256, 3.054, 6.28], [7.015, 5.874, 6.655], [8.949, 10.359, 5.739], [5.78, 9.215, 12.045], [7.37, 8.236, 5.613], [9.738, 10.223, 11.568], [3.783, 0.12, 7.309], [2.457, 4.198, 9.982], [3.461, 9.398, 6.278], [7.21, 8.489, 11.796], [7.291, 8.768, 8.82], [8.755, 1.414, 7.805], [7.997, 4.774, 13.443], [9.502, 4.697, 12.724], [7.862, 3.956, 10.34], [5.192, 10.181, 18.11], [3.88, 4.488, 12.792], [2.096, 7.242, 5.408], [6.136, 8.044, 7.93], [7.091, 1.838, 5.676], [4.066, 2.996, 13.436], [9.135, 4.276, 7.025], [0.604, 6.722, 5.896], [6.324, 7.329, 6.466], [3.176, 3.6, 8.66], [8.014, 0.346, 16.217], [10.448, 1.236, 11.831], [7.697, 2.359, 9.986], [7.843, 4.937, 9.043], [9.776, 2.42, 5.53], [7.427, 8.056, 10.244], [1.702, 8.322, 9.388], [1.421, 3.504, 6.695], [3.222, 7.095, 7.731], [9.205, 4.14, 11.211], [3.409, 7.758, 6.253], [8.639, 8.682, 7.861], [6.78, 5.455, 12.605], [4.869, 7.239, 5.744], [3.253, 9.324, 11.287], [10.0, 7.893, 5.631], [8.78, 8.806, 6.212], [1.609, 0.457, 9.873], [7.026, 10.352, 9.068], [6.648, 4.581, 11.236], [1.258, 1.62, 10.959], [5.271, 5.298, 13.223], [1.266, 3.134, 10.342], [5.224, 0.85, 7.084], [3.758, 9.966, 8.77], [10.231, 6.097, 12.673], [3.525, 4.359, 11.203], [0.204, 5.249, 5.275], [0.657, 6.54, 7.513], [2.565, 9.649, 9.838], [5.748, 2.313, 6.563], [9.301, 0.105, 10.03], [3.447, 5.732, 20.338], [8.877, 6.028, 20.156], [7.767, 2.266, 24.352], [3.493, 9.451, 20.257], [4.279, 7.529, 20.42], [7.381, 7.307, 19.508], [-0.106, 7.496, 20.142], [3.743, 8.195, 13.549], [9.158, 2.972, 16.04], [2.517, 5.771, 24.345], [1.896, 0.303, 19.68], [10.208, 2.269, 24.294], [3.508, 1.642, 19.888], [7.769, 5.765, 24.347], [2.51, 9.27, 24.349], [10.162, 7.522, 22.338], [8.913, 7.518, 23.924], [0.118, 7.733, 18.204], [6.326, 9.266, 22.824], [1.284, 2.568, 20.701], [8.914, 0.515, 23.926], [6.145, 6.139, 20.65], [7.44, 4.013, 22.535], [1.453, 3.334, 16.295], [6.085, 9.095, 20.674], [3.66, 0.518, 23.924], [4.912, 0.516, 22.34], [7.442, 0.514, 22.538], [0.253, 2.329, 14.9], [4.913, 7.516, 22.338], [3.66, 7.519, 23.921], [3.663, 4.018, 23.926], [8.923, 0.435, 20.472], [0.891, 9.268, 20.698], [0.832, 5.669, 20.722], [1.077, 5.771, 22.818], [5.158, 0.414, 20.128], [7.372, 5.78, 18.155], [6.327, 5.765, 22.823], [7.441, 7.518, 22.536], [4.912, 4.017, 22.341], [10.164, 0.518, 22.339], [8.749, 8.766, 20.171], [10.209, 5.77, 24.292], [8.877, 1.616, 17.672], [0.088, 5.254, 17.124], [6.051, 2.107, 20.762], [2.19, 7.522, 22.53], [2.192, 0.521, 22.533], [10.404, 3.614, 13.53], [6.326, 2.264, 22.824], [8.458, 4.764, 16.819], [1.074, 9.271, 22.819], [8.892, 2.492, 20.816], [3.108, 3.789, 20.09], [10.205, 9.271, 24.294], [1.077, 2.27, 22.821], [2.515, 2.27, 24.35], [9.095, 3.58, 18.544], [5.028, 7.643, 18.542], [7.623, 0.835, 19.044], [7.109, 8.54, 17.752], [4.951, 9.266, 24.292], [8.914, 4.015, 23.922], [4.957, 2.266, 24.298], [4.959, 5.77, 24.298], [7.762, 9.267, 24.357], [2.191, 4.02, 22.535], [8.82, 6.328, 15.752], [10.267, 3.906, 20.223], [10.163, 4.016, 22.336], [-0.079, 7.343, 16.278], [2.554, 5.523, 17.009], [9.588, 8.997, 15.424], [3.804, 6.53, 15.3], [10.28, 0.851, 19.106], [1.456, 7.429, 12.772], [5.622, 8.767, 17.616], [9.322, -0.025, 15.51], [4.685, 3.859, 18.663], [2.243, -0.048, 17.864], [4.933, 8.633, 16.25], [2.176, 1.432, 14.548], [5.223, 3.556, 17.184], [5.112, 4.745, 16.263], [0.377, 9.166, 11.865], [1.522, 7.393, 15.137], [1.456, 4.536, 17.223], [4.532, 2.297, 16.692], [7.014, 3.98, 19.812], [9.572, 0.716, 14.198], [3.623, 0.301, 16.231], [1.57, 3.972, 18.699], [6.757, 3.268, 17.419], [-0.113, 0.688, 16.454], [4.191, 0.281, 13.444]]}, "notes_on_the_results": {"known_limit": "Where our DFT code holds a lanthanide's 4f shell in the core, it uses pslibrary's PAW files with an added f projector. That projector was set by agreement with VASP, so a repeat in VASP isn't wholly independent. "}, "run_times": ["melt and quench of 2 cells with the learned potential PET-MAD, 64 runs (168 atoms): 2,090 to 5,038 s each on 4 vCPUs (AMD EPYC, Intel Xeon).", "r²SCAN relaxation in our DFT code, 128 runs (168 atoms): 156 to 801 s each on 16 vCPUs (AMD EPYC, Intel Xeon).", "HSE06 single point in our DFT code, 4 runs (168 atoms): 459 to 855 s each on 16 vCPUs (AMD EPYC, Intel Xeon)."]}